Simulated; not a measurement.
{"layers_of": "NH3", "formula": "H3N", "series": "Only the coverage changes.", "face": "Pt(111)", "about": "Part of a network of reactions for the thermal atomic layer deposition of Pt on itself. The slab was cut from the crystal at rev-vdW-DF2's lattice (a = 3.954 Å), and is 6.8 Å thick, with its lowest 50% of atoms held. In rev-vdW-DF2's tests of this slab with Cl, CO and an adatom, a finer k-mesh than the energies' moved an energy of adsorption by up to 0.02 eV (1.5%), a wider cell (where the site was the same) by 0.03 eV (1.7%), and more held layers by 0.04 eV (2.7%), where the percentages are of those energies' mean size.", "method": "Plane-wave PAW DFT in our DFT code. rev-vdW-DF2 made the structures and vibrations, from starts that learned potentials proposed, and r²SCAN+rVV10, optB88-vdW and RPBE are single points on those structures. optB88-vdW is close kin to rev-vdW-DF2, so their agreement shows little. RPBE has no dispersion, so it binds large fragments too weakly, to the slab and to each other. A star marks what is adsorbed. Energies are electronic, with no zero-point energy unless they say so. PET-MAD ran with D3 dispersion. The slab is Pt76, with its lowest 38 atoms held, in a cell of 1.29 nm² by 22.5 Å, with a dipole correction. Its k-mesh is 2×2 shifted for structures and 3×3 shifted for energies, which are extrapolated from a Gaussian smearing of 0.2 eV. Each energy had a search for lower electronic states. rev-vdW-DF2's also tested for a magnet, and the other methods have spin only where it found one. Each layer is the lowest that was found with every copy whole and touching the slab, and with no atom of the slab over about 1.8 Å from its site. It has to repeat with the cell, so an order that doesn't fit is missed. Copies may not come within bonding distance, of about 1.25 single bonds, except by metal, Si or B atoms, or as bare P. Nothing here tests a layer against breaking up, or against a compound of the film.", "known_errors": ["Against 9 binding energies of H, O and small molecules on Ru, Rh and Ir, derived from measurements, the mean absolute error was 0.33 eV (29% of the mean size) in rev-vdW-DF2, 0.49 (43%) in r²SCAN+rVV10, 0.33 (29%) in optB88-vdW and 0.29 (25%) in RPBE. In rev-vdW-DF2, all of them were too strong. RPBE's error is mostly that of NH₃ and two alkanes, which it binds too weakly or not at all. In rev-vdW-DF2, 7 differences between them of over 0.2 eV (0.61 on average) were 25% off, and 100% had the right sign. So rev-vdW-DF2 missed our pass mark (0.2 eV and 25%, with differences under 50% off and 85% right in sign). Trends between faces are barely tested. No measured case had a halogen, a precursor or a large ligand, or was on Mo or a compound.", "Against the 7 densest layers seen in vacuum on Ru and Rh, the mean absolute error was 0.10 of a layer (17% of the mean size) in rev-vdW-DF2, 0.14 (23%) in r²SCAN+rVV10, 0.10 (17%) in optB88-vdW and 0.08 (14%) in RPBE. Ours end where one more molecule binds by under 30 kT, partly at assumed temperatures, and Cl's and Br's were 56% and 31% too dense in rev-vdW-DF2, though slow sticking may limit the measured ones. Against 2 measured falls of binding with coverage on Ru, the mean absolute error was 0.18 eV (41% of the mean size) in rev-vdW-DF2, 0.15 (34%) in r²SCAN+rVV10, 0.18 (40%) in optB88-vdW and 0.07 (16%) in RPBE. So rev-vdW-DF2 met our pass mark (20% in the layers, and 0.2 eV and 50% in the falls). No measured case was of a large ligand, or on Mo or a compound.", "For 42 random fragments and faces, a search twice as long from another seed differed by 0.010 eV a copy on average over 216 counts (4% of their mean change with coverage), and 0.24 at worst, where no atom of the slab had moved by over 0.8 Å. Where one had, it was 0.037 eV a copy on average over 69 counts (11% of their mean change with coverage), and 0.23 at worst.", "In 54 random cases with no spin in the narrower cells, VASP's r²SCAN+rVV10 gave the changes in a copy's mean energy with coverage within 0.011 eV of this program's on average (2.4% of their mean size), and 0.05 eV at worst."], "search": "At each count the learned potential PET-MAD began 80 to 96 relaxations, of ordered and random arrangements and of changes to the lowest. Another learned potential also ranked the lowest, with short anneals. DFT relaxed up to 4 of each count, and a lower one may exist.", "reaction": "NH3(g) → NH3*", "how_to_read": "A further copy's energy is the mean for those added since the row before. Structures have z from the clean slab's highest atom, and leave out H. Distances between copies leave out H. Only the last listed copy vibrates, with everything else still, and it needn't be a typical one.", "clean_face_in_rev-vdW-DF2": {"sides_Å": [[12.19, 0.0], [-6.09, 10.55]], "repeats_of_its_smallest_cell": 19, "work_function_eV": 5.95, "highest_atoms_Å": "Pt -1.60 6.85 -2.30; Pt -1.92 9.63 -2.30; Pt 1.61 0.18 -2.30; Pt 1.29 2.96 -2.30; Pt 0.96 5.74 -2.30; Pt 0.64 8.51 -2.30; Pt 3.85 1.85 -2.30; Pt 3.53 4.63 -2.30; Pt 3.21 7.40 -2.30; Pt 2.89 10.18 -2.30; Pt 6.42 0.74 -2.30; Pt 6.10 3.52 -2.30; Pt 5.78 6.29 -2.30; Pt 5.45 9.07 -2.30; Pt 8.66 2.40 -2.30; Pt 8.34 5.18 -2.30; Pt -4.17 7.96 -2.30; Pt 11.23 1.29 -2.30; Pt -1.28 4.07 -2.30; Pt -3.20 6.67 0.00; Pt -3.52 9.45 0.00; Pt 0.01 0.00 0.00; Pt -0.31 2.78 0.00; Pt -0.63 5.56 0.00; Pt -0.96 8.34 0.00; Pt 2.25 1.67 0.00; Pt 1.93 4.45 0.00; Pt 1.61 7.23 0.00; Pt 1.29 10.01 0.00; Pt 4.82 0.56 0.00; Pt 4.50 3.34 0.00; Pt 4.18 6.12 0.00; Pt 3.86 8.89 0.00; Pt 7.06 2.23 0.00; Pt 6.74 5.01 0.00; Pt 6.42 7.78 0.00; Pt 9.63 1.12 0.00; Pt 9.31 3.89 0.00"}, "layers": [{"copies": 1, "per_nm²": 0.8, "each_further_copy_eV": {"rev-vdW-DF2": -1.19, "r²SCAN+rVV10": -1.36, "optB88-vdW": -1.17, "RPBE": -0.62, "range": "0.74 eV, 68% of their mean size (0.19 eV without RPBE)", "signs": "agree"}, "in_rev-vdW-DF2": {"copies_by_their_bonds": {"N to 1 Pt": 1}, "bonds_to_the_slab_Å": {"N–Pt": "2.12"}, "mean_bader_charge_e": 0.27, "work_function_eV": 5.05, "largest_move_of_a_slab_atom_Å": 0.09, "the_last_copy's_wavenumbers_cm-1": "32i 110 111 374 689 689 1168 1575 1576 3322 3440 3441", "structure_Å": "N 7.06 2.22 2.21"}}, {"copies": 4, "per_nm²": 3.1, "each_further_copy_eV": {"rev-vdW-DF2": -0.85, "r²SCAN+rVV10": -1.01, "optB88-vdW": -0.83, "RPBE": -0.27, "range": "0.74 eV, 100% of their mean size (0.18 eV without RPBE)", "signs": "agree"}, "mean_of_all_copies_eV": {"rev-vdW-DF2": -0.94, "r²SCAN+rVV10": -1.1, "optB88-vdW": -0.91, "RPBE": -0.35}, "in_rev-vdW-DF2": {"copies_by_their_bonds": {"N to 1 Pt": 4}, "bonds_to_the_slab_Å": {"N–Pt": "2.13"}, "to_the_nearest_other_copy_Å": "4.88", "mean_bader_charge_e": 0.21, "work_function_eV": 3.19, "largest_move_of_a_slab_atom_Å": 0.06, "the_last_copy's_wavenumbers_cm-1": "37 111 111 352 658 660 1082 1557 1561 3305 3435 3444", "structure_Å": "N 4.80 0.49 2.19; N 1.93 4.44 2.18; N 9.26 3.93 2.19; N 3.92 8.90 2.19"}}, {"copies": 6, "per_nm²": 4.7, "each_further_copy_eV": {"rev-vdW-DF2": -0.33, "r²SCAN+rVV10": -0.45, "optB88-vdW": -0.32, "RPBE": 0.29, "range": "0.74 eV, 213% of their mean size (0.13 eV without RPBE)", "signs": "differ, but only by RPBE's"}, "mean_of_all_copies_eV": {"rev-vdW-DF2": -0.73, "r²SCAN+rVV10": -0.88, "optB88-vdW": -0.71, "RPBE": -0.14}, "in_rev-vdW-DF2": {"copies_by_their_bonds": {"N to 1 Pt": 6}, "bonds_to_the_slab_Å": {"N–Pt": "2.14 to 2.16"}, "to_the_nearest_other_copy_Å": "3.29 to 4.68", "mean_bader_charge_e": 0.15, "work_function_eV": 2.63, "largest_move_of_a_slab_atom_Å": 0.06, "the_last_copy's_wavenumbers_cm-1": "103 143 173 306 607 617 1031 1535 1568 3255 3380 3436", "structure_Å": "N 3.99 6.30 2.20; N -0.63 5.35 2.19; N 2.27 1.58 2.18; N 6.95 4.85 2.19; N 9.59 0.98 2.18; N -0.96 8.63 2.19"}}, {"copies": 8, "per_nm²": 6.2, "each_further_copy_eV": {"rev-vdW-DF2": -0.02, "r²SCAN+rVV10": -0.11, "optB88-vdW": -0.02, "RPBE": 0.64, "range": "0.75 eV, 380% of their mean size (0.09 eV without RPBE)", "signs": "differ, but only by RPBE's"}, "mean_of_all_copies_eV": {"rev-vdW-DF2": -0.56, "r²SCAN+rVV10": -0.69, "optB88-vdW": -0.54, "RPBE": 0.06}, "in_rev-vdW-DF2": {"copies_by_their_bonds": {"N to 1 Pt": 8}, "bonds_to_the_slab_Å": {"N–Pt": "2.17 to 2.20"}, "to_the_nearest_other_copy_Å": "3.19 to 3.26", "mean_bader_charge_e": 0.09, "work_function_eV": 2.47, "largest_move_of_a_slab_atom_Å": 0.06, "the_last_copy's_wavenumbers_cm-1": "134 144 262 267 559 566 979 1538 1561 3228 3359 3403", "structure_Å": "N 2.53 1.62 2.20; N -3.20 6.38 2.21; N 1.83 7.01 2.20; N 6.81 2.41 2.20; N 6.11 7.80 2.20; N -0.97 8.66 2.22; N 3.52 11.30 2.23; N -0.36 3.04 2.21"}}], "denser_layers": "With 9 copies DFT's relaxations left no such layer: a copy rose out of contact with the slab (7 starts). So the last row is where the search ended, and a real layer may saturate before or after it.", "lower_structures": ["In rev-vdW-DF2, with 8 in the cell, a start in which a copy rose out of contact with the slab ended 0.58 eV a cell lower, so that layer is at best metastable."], "whether_the_methods_agree_on_further_copies": {"margin_eV": 0.05, "on_each_member's_sign": {"agree": 2, "disagree": 2}, "on_each_pair's_order": {"agree": 6, "disagree": 0}}, "at_equilibrium": {"about": "Which of these counts, or none, has the lowest free energy under 10 Pa of NH3 as an ideal gas. Every copy is given the last one's harmonic vibrations, or the nearest row's where that copy isn't bound as most are, with modes under 50 cm⁻¹ raised to that. The entropy of their arrangement is left out, so it's rough, and it says nothing of how fast the layer forms, or of whether it reacts instead.", "°C": [200, 300, 400], "copies": {"rev-vdW-DF2": [1, 0, 0], "r²SCAN+rVV10": [1, 1, 0], "optB88-vdW": [1, 0, 0], "RPBE": [0, 0, 0]}, "the_next_lowest_in_rev-vdW-DF2": ["0, at +0.05 eV a cell", "1, at +0.17 eV a cell", "1, at +0.39 eV a cell"]}, "run_times": ["a search for a fragment's layers with the learned potential PET-MAD (116 atoms): 1,849 s on 16 vCPUs (AMD EPYC).", "anneals by molecular dynamics, and relaxations with a learned potential, and not DFT, 5 runs (80 to 112 atoms): 82 to 136 s each on one shared H100.", "relaxations with a learned potential, and not DFT, 5 runs (80 to 112 atoms): 1 s each on one shared H100.", "rev-vdW-DF2 relaxation of a slab in our DFT code, 22 runs (76 to 112 atoms): 68 to 1,496 s each on 16 vCPUs (AMD EPYC, Intel Xeon).", "rev-vdW-DF2 single point on a slab in our DFT code, with a search for lower electronic states, 6 runs (76 to 108 atoms): 46 to 1,258 s each on 16 vCPUs (AMD EPYC, Intel Xeon).", "r²SCAN+rVV10 single point on a slab in our DFT code, with a search for lower electronic states, 5 runs (76 to 108 atoms): 208 to 533 s each on 16 vCPUs (AMD EPYC, Intel Xeon).", "optB88-vdW single point on a slab in our DFT code, with a search for lower electronic states, 5 runs (76 to 108 atoms): 61 to 93 s each on 16 vCPUs (AMD EPYC, Intel Xeon).", "RPBE single point on a slab in our DFT code, with a search for lower electronic states, 5 runs (76 to 108 atoms): 67 to 132 s each on 16 vCPUs (AMD EPYC, Intel Xeon).", "rev-vdW-DF2 force constants of an adsorbate by finite differences in our DFT code, 4 runs (80 to 108 atoms): 543 to 1,207 s each on 16 vCPUs (AMD EPYC, Intel Xeon)."]}